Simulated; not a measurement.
{"formula": "Ag2In2Se3S", "space_group": "C2", "property": "quasiparticle band gap", "method": {"name": "G₀W₀ from r²SCAN with the DFT code's correction for the incomplete basis, without phonons or spin–orbit coupling, but for the values that name the coupling", "program": "The DFT code, with the basis correction from", "known_error": "In our tests on 29 compounds of Ag, G₀W₀ from r²SCAN with the basis correction and the self-energy's diagonal alone missed 16 measured band gaps by 0.2 eV on average (by 7% in the median) and by 0.4 at worst, and was too wide in 4 and too narrow in 12. It lay from 0.27 eV below to 0.70 eV above the 13 measured optical gaps, which excitons can lower, and differed from them by 9% in the median. Spin–orbit coupling was included in those tests."}, "notes": ["For the gap with spin–orbit coupling, each band edge is moved as the coupling moves it in r²SCAN."], "structure": {"cell": {"a": 13.032, "b": 6.131, "c": 5.966, "beta": 117.44}, "sites": [["Ag", "4c", 0.1118, 0, 0.8065], ["In", "4c", 0.1266, 0.5084, 0.3721], ["Se", "2a", 0, 0.7637, 0], ["Se", "4c", 0.2403, 0.2386, 0.2365], ["S", "2b", 0, 0.292, 0.5]], "relaxed_in": "r²SCAN+rVV10", "starting_structure": "a calculated one, made by putting other elements into a structure from the Materials Project or the Crystallography Open Database and relaxing it with the learned potential PET-OMat"}, "values": {"band_gap_eV": 1.36, "gap_type": "direct", "valence_top_at": "Γ", "conduction_bottom_at": "Γ", "least_direct_gap_eV": 1.36, "numerical_error_eV": 0.25, "quasiparticle_weight_at_valence_top": 0.75, "quasiparticle_weight_at_conduction_bottom": 0.78, "gap_between_the_same_states_in_r²SCAN_eV": 0.64, "gap_between_the_same_states_with_bare_exchange_eV": 6.5, "band_gap_with_spin_orbit_eV": 1.34, "least_direct_gap_with_spin_orbit_eV": 1.34}, "ground_state": {"method": "r²SCAN+rVV10", "program": "dft", "energy_above_hull_meV_per_atom": 2, "band_gap_eV": 0.6, "magnetic_order": "none"}, "notes_on_the_results": {"notes": ["G₀W₀ starts from r²SCAN without rVV10, whose gap on this structure is 0.64 eV.", "On 128 k-points, with the screening and the empty bands cut off at 100 eV, G₀W₀'s gap is an unconverged 1.05 eV between the final edge states. Extrapolating the mesh, from 64 and 128 points, changes that by +0.04 eV. The DFT code's own correction for the incomplete basis, taken from two further runs on 64 k-points, one without it and one with it and with the program's own choice of bands and screening cutoff, changes it by +0.26 eV. The numerical error is about ±0.25 eV, mostly from the basis. The basis's share of that error isn't measured for this crystal, but is taken as 40% of the correction, and at least 0.25 eV.", "The compact d levels of Ag converge very slowly with the basis in GW, so where they form a band edge, the gap rests on the DFT code's correction for that basis, and may be off by a few tenths of an eV.", "As is usual, this G₀W₀ takes only the self-energy's diagonal, and linearises the quasiparticle equation. The weights Z are from the runs without the basis correction.", "The DFT code gives the quasiparticle levels and their correction for the basis, and our own scripts extrapolate them in k-points and interpolate them onto a denser mesh of k-points."]}, "run_times": {"this_property": ["G₀W₀@r²SCAN quasiparticle energies with their ground state, 2 runs (8 atoms, 539 bands, 100 eV screening cutoff): 23 s (32 k-points) and 53 s (4×4×4 k-mesh) on 16 vCPUs (AMD EPYC).", "G₀W₀@r²SCAN quasiparticle energies with their ground state (8 atoms, 128 k-points, 539 bands, 100 eV screening cutoff): 70 s on 60 vCPUs (Intel Xeon).", "r²SCAN+rVV10 single point with band energies, 3 runs (8 atoms, 135 k-points): from 16 s (bands at 1 k-point) to 23 s (bands at 21 k-points) on 4 vCPUs (AMD EPYC), summing to 61 s.", "G₀W₀@r²SCAN quasiparticle energies without the basis correction, with their ground state (8 atoms, 4×4×4 k-mesh, 539 bands, 100 eV screening cutoff): 10 min on 4 vCPUs (Intel Xeon).", "G₀W₀@r²SCAN quasiparticle energies with the basis correction, with their ground state (8 atoms, 4×4×4 k-mesh, 336 bands, 100 eV screening cutoff): 11 min on 4 vCPUs (Intel Xeon).", "r²SCAN single point, 2 runs (8 atoms): 6 s (50 k-points) and 24 s (200 k-points) on 4 vCPUs (AMD EPYC).", "r²SCAN single point with band energies (8 atoms, 135 k-points, bands at 179 k-points): 15 s on 16 vCPUs (AMD EPYC).", "r²SCAN single point with band energies, 2 runs (8 atoms, 135 k-points): 18 s (bands at 5 k-points) and 22 s (bands at 1 k-point) on 4 vCPUs (AMD EPYC).", "r²SCAN+SOC single point with band energies (8 atoms, 75 k-points, with a search for the band edges over many further k-points): 26 s on 16 vCPUs (AMD EPYC).", "Together these used 3.2 vCPU-hours."]}}